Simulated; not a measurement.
{"formula": "CaLaPTe", "space_group": "R3m", "property": "Pockels effect", "method": {"name": "r²SCAN perturbation theory for χ⁽²⁾, the Raman tensors and the Born charges, and r²SCAN+rVV10 finite displacements for the vibrations at Γ, in a clamped cell at 0 K and at low optical frequency", "program": "The DFT code, with our own scripts for combining those by Veithen, Gonze and Ghosez's formula", "known_error": "In our tests on three crystals whose gaps in r²SCAN are under 1.5 eV, CdSe's r was 0.9 times the measured one, GaAs's 1.4 times, and CuCl's had the wrong sign."}, "notes": ["r is in Voigt's notation, with x along a and z along c. Symmetry gives the entries that aren't listed, and all change sign in the inverted crystal.", "Each largest value is over all polarisations of the light and directions of the field. The field's sense, which isn't given, is the one that makes r positive, and its parts' signs follow that.", "A field E changes the refractive index n by −n³rE/2.", "The values leave out spin–orbit coupling.", "The remaining notes are on the crystal's structure and ground state.", "Without spin–orbit coupling, a narrow gap in r²SCAN+rVV10 of a compound of Sb, Te, Hg or Tl can be too wide as well as too narrow.", "With spin–orbit coupling a gap in r²SCAN+rVV10 is usually too narrow, so it needn't be nearer the real one than the gap without."], "values": {"largest_r_pm_per_V": 2.15, "largest_n3r_pm_per_V": 51.7, "largest_n3r_over_the_permittivity_along_the_field_pm_per_V": 3.0, "of_the_largest_r": {"light_polarised": "at θ = 54° from z and φ = 30° from x", "field": "at θ = 61° from z and φ = 30° from x", "electrons_part_pm_per_V": -0.24, "ions_part_pm_per_V": 2.39, "clamped_permittivity_along_the_field": 17.8, "vibrations_that_give_most": [{"frequency_cm-1": 95, "part_pm_per_V": 1.11, "kinetic_energy": "49% on Te and 48% on La"}, {"frequency_cm-1": 239, "part_pm_per_V": 0.7, "kinetic_energy": "87% on P"}, {"frequency_cm-1": 217, "part_pm_per_V": 0.43, "kinetic_energy": "82% on P and 12% on Ca"}]}, "of_the_largest_n3r_over_the_permittivity": {"light_polarised": "at θ = 60° from z and φ = 30° from x", "field": "at θ = 44° from z and φ = 30° from x", "refractive_index": 2.894, "r_pm_per_V": 2.07, "electrons_part_pm_per_V": -0.26, "ions_part_pm_per_V": 2.33, "clamped_permittivity_along_the_field": 16.8, "vibrations_that_give_most": [{"frequency_cm-1": 239, "part_pm_per_V": 0.92, "kinetic_energy": "87% on P"}, {"frequency_cm-1": 95, "part_pm_per_V": 0.86, "kinetic_energy": "49% on Te and 48% on La"}]}, "r_pm_per_V": {"r51": -1.66, "r13": -1.42, "r22": 0.45, "r33": -0.37}, "electrons_parts_pm_per_V": {"r51": 0.12, "r13": 0.11, "r22": 0.27, "r33": 1.49}, "ions_parts_pm_per_V": {"r51": -1.78, "r13": -1.54, "r22": 0.18, "r33": -1.87}, "refractive_indices_for_light_polarised": {"across c": 2.927, "along c": 2.803}}, "structure": {"cell": {"a": 4.367, "c": 21.616}, "sites": [["Ca", "3a", 0, 0, 0], ["La", "3a", 0, 0, 0.4789], ["P", "3a", 0, 0, 0.7426], ["Te", "3a", 0, 0, 0.2436]], "relaxed_in": "r²SCAN+rVV10", "starting_structure": "a calculated one from the Alexandria database"}, "ground_state": {"method": "r²SCAN+rVV10", "program": "dft", "energy_above_hull_meV_per_atom": 57, "magnetic_order": "none"}, "notes_on_the_results": {"notes": ["The electrons' response keeps r²SCAN's own gap, which is about 1.1 eV on its k-mesh, though a mesh can miss the band edges. The cell is clamped, as above its acoustic resonances, so the part that a piezoelectric strain adds is left out.", "The product n³r is largest for about the same light and field as r."]}, "run_times": {"this_property": ["r²SCAN DFPT Raman tensors and χ⁽²⁾ with their ground state (4 atoms, 6×6×6 k-mesh, 12×12×12 k-mesh for the density and further k-points of its own for the field's response): 2.8 min on 16 vCPUs (Intel Xeon).", "r²SCAN+rVV10 finite-difference Γ-point phonons with their ground state (4 atoms, 108 k-points): 23 s on 4 vCPUs (AMD EPYC).", "r²SCAN DFPT permittivity and Born charges with their ground state (4 atoms, 108 k-points, 256-point k-mesh for the density and further k-points of its own for the field's response): 35 s on 4 vCPUs (AMD EPYC).", "Together these used 48 vCPU-minutes."]}}